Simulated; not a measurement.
{"formula": "AgCd2AlS4", "space_group": "I-42m", "property": "point defect", "of": {"defect": "Cd vacancy"}, "method": {"name": "r²SCAN supercell at one k-point, searched from several starting structures in PBEsol, corrected for its size, and set against HSE06's band edges", "program": "VASP 6.6.1, with our DFT code for the band edges and the permittivity, and pydefect 0.10.1 for the correction"}, "notes": ["Charges from +4 to −2 were calculated, in a supercell of 48 atoms whose images lie 10.7 Å apart. There, at one mean-value k-point, away from Γ, VASP relaxed 33 defect structures with PBEsol, and then, with r²SCAN, the best at each charge that the defect held. A relaxation stops, often at its first step in the second functional, once it is predicted to gain under 4 meV more in the first or 8 meV in the second, and that gain is counted. One that runs out of steps may have up to 50 meV left. The size correction (after Kumagai and Oba) uses a static permittivity of 8.3 to 8.6 by axis.", "At a charge of 0 or above, the vacancy's holes can bond the anions around it in many ways. So further starting structures brought those anions together, or moved one towards the empty site. The most promising new structures, if any, were also relaxed in r²SCAN, and count where it finds them clearly lower. A still lower one isn't ruled out.", "The remaining notes are on the crystal's structure and ground state.", "r²SCAN puts Cu's and Ag's filled d levels too high, so such a compound's gap is typically 0.6 to 1.1 eV too narrow, and can close."], "caution": "Some of these results are doubtful; see the notes after them.", "values": {"host_band_gap_eV": 2.47, "stable_charges": null, "transition_levels": [{"charges": "+2/0", "above_valence_band_eV": null, "below_conduction_band_eV": null}, {"charges": "0/-1", "above_valence_band_eV": null, "below_conduction_band_eV": null}, {"charges": "-1/-2", "above_valence_band_eV": 1.22, "below_conduction_band_eV": 1.25}], "formation_energy_with_fermi_level_at_valence_band_top_eV": {"+4": 2.35, "+2": 1.63, "0": null, "-1": 2.96, "-2": 4.18}, "formation_energy_with_fermi_level_in_mid_gap_eV": 1.71, "growth_for_these_energies": {"favours_the_defect": "most", "chemical_potentials_from_elements_at_0_K_eV": {"Cd": -1.62}, "in_equilibrium_with": ["elemental S", "solid CdS from the Materials Project"]}, "opposite_growth": {"chemical_potentials_from_elements_at_0_K_eV": {"Cd": -0.83}, "in_equilibrium_with": ["elemental Ag", "solid AgAlS₂ from the Materials Project", "solid CdAl₂S₄ from the Materials Project"], "adds_to_formation_energy_eV": 0.79}, "unpaired_electrons": {"+2": 0, "0": 0, "-1": 1, "-2": 0}}, "structure": {"cell": {"a": 5.818, "c": 10.997}, "sites": [["Ag", "2a", 0, 0, 0], ["Cd", "4d", 0, 0.5, 0.25], ["Al", "2b", 0, 0, 0.5], ["S", "8i", 0.2271, 0.2271, 0.3843]], "relaxed_in": "r²SCAN", "starting_structure": "a calculated one, made by putting other elements into a structure from the Materials Project or the Crystallography Open Database and relaxing it with the learned potential PET-OMat"}, "ground_state": {"method": "r²SCAN", "program": "our DFT code", "energy_above_hull_meV_per_atom": 0, "magnetic_order": "none"}, "notes_on_the_results": {"notes": ["Aligned by the mean electrostatic potential, HSE06's valence-band top lies 0.52 eV below r²SCAN's, and its conduction-band bottom 0.17 eV above r²SCAN's, whose gap is 1.79 eV with the supercell's settings. Unless it is said below, a deep level stays put while those edges move, so its depth changes by that edge's shift.", "It isn't clear whether one of its orbitals shifts with a band edge from r²SCAN to HSE06, which leaves its donor level and its acceptor level unsettled.", "At a charge of −2, its 4 nearest S (at first 2.54 Å away) move about 0.15 Å inwards. At a charge of −1, with one unpaired electron and 58% of the atoms' spin on four S and three Ag, its 4 nearest S (at first 2.54 Å away) move about 0.15 Å inwards. At a charge of +2, one S atom nearby moves 2.3 Å, into the empty site, and then has 2 S at 2.09 to 2.13 Å.", "At a charge of 0 it or the atoms near it can rearrange, but the best such structure that was found misses being stable by 0.21 eV where it comes nearest: one S atom nearby moves 1.0 Å towards the site, and then has 1 S at 2.13 Å, 1 Al at 2.32 Å and 1 Ag at 2.58 Å, while one other S atom moves 1.0 Å towards the site.", "The following capture's numbers are only for information, and aren't settled, since its level may in truth be shallow. At a charge of −1 the defect can capture an electron from the conduction-band bottom, which frees 1.25 eV. The atoms then move, by 1.5 amu^½ Å in mass-weighted distance, and give 0.16 eV to phonons, so the emission peaks at 1.09 eV. Of that relaxation, 0.12 eV is the correction for the cell's size, mostly for the ions' polarisation beyond it. The motion and its forces are only those within the cell. They relax too little within the cell for the phonons' energy to be told from noise, but by a classical estimate the band is 0.21 eV wide at half its height at 300 K. As it came, that energy is 29 meV, for a Huang–Rhys factor of 5.6, which is only for information. The two states' parabolas cross 1.9 eV up, which is the classical barrier to capture without light. Any error in HSE06's gap passes into these energies.", "The closed shell at a charge of 0 came out unstable beside a stable open one, from whose structure it wasn't started. So a lower form or spin of it may have been missed, and its energy and levels aren't settled. With the Fermi level at the valence-band top, Al on Cd's site and a distant vacancy of Al together cost 1.2 eV less, so there this vacancy may turn into such a pair. With the Fermi level at the conduction-band bottom, Ag on Cd's site and a distant vacancy of Ag together cost 0.8 eV less, so there this vacancy may turn into such a pair.", "These numbers aren't settled, and are only for information. The charges that came out stable are +2, −1 and −2. With the Fermi level at the valence-band top, the formation energy came out at 1.92 eV at a charge of +3, 2.72 eV at +1 and 2.73 eV at 0. Counted from the valence-band top, the runs put the level (+2/−1) at 0.45 eV.", "With the Fermi level less than 0.38 eV below the conduction-band bottom its energy is below zero, so it would form until it had pushed the Fermi level back.", "The size correction reaches 2.2 eV, so the energy at a charge of +4 is less sure. The depth of the level (−1/−2) is nearly all the valence-band top's move to HSE06's and the size correction, so it may in truth be shallow. Only the nearest neighbours are listed, so longer bonds may be left out. HSE06 often makes so wide a gap too narrow, by a few tenths of an eV or, in the widest, by over 2 eV, so levels may lie further from one edge or both than is given, and one just inside the true gap may be missed. The edges' error also passes into the formation energies of charged states, and of those with a shallow or localised carrier."], "on_the_method": {"known_error": "This sort of defect wasn't checked systematically, but donors' levels deeper than 0.1 eV were 0.4 eV from measured ones on average, and anion vacancies' 0.6 eV; formation energies were 0.5 eV off for Schottky and Frenkel pairs, nearly all in halides, and a like calculation of neutral oxygen vacancies was 0.8 eV off."}}, "run_times": {"this_property": ["Our DFT code, r²SCAN single point (8 atoms, 75 k-points): 7 s on 4 vCPUs (AMD EPYC).", "Our DFT code, HSE06 single point with band energies (8 atoms, 75 k-points, bands at 2 k-points): 58 s on 16 vCPUs (AMD EPYC).", "Our DFT code, r²SCAN single point with band energies (8 atoms, 5×5×5 k-mesh, bands at 4 k-points): 8 s on 4 vCPUs (AMD EPYC).", "Our DFT code, r²SCAN DFPT Γ-point phonons, permittivity and Born charges with their ground state (8 atoms, 75 k-points, further k-points of its own for the field's response): 75 s on 4 vCPUs (Intel Xeon 6975P-C).", "pydefect, finite-size charge corrections, 40 runs: 2 to 4 s each on 4 vCPUs (AMD EPYC), summing to 95 s.", "Its runs, timed or not, include those on the perfect crystal, and any on an element, but not those behind its hull of competing phases."]}}